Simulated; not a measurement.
{"formula": "PdRuF6", "space_group": "R-3", "property": "surface energy and band edges", "of": {"face": "(0 1 -1 2)", "termination": "F, with 2 F at 1.14 Å beneath it as cut"}, "method": {"name": "r²SCAN on a slab, with HSE06 for the band edges that are marked so", "program": "dft"}, "notes": ["The cut breaks 7.1 Pd–F (2.16 Å) bonds per nm², for the two new faces together.", "The slab is bare and stoichiometric. A learned potential (PET-OMat) chose its cut and starting positions, from which r²SCAN relaxed it, with its middle held.", "The remaining notes are on the crystal's structure and ground state.", "r²SCAN can choose the wrong magnetic order, or give one to a crystal that really has none."], "caution": "Some of these results are doubtful; see the notes after them.", "structure": {"cell": {"a": 5.048, "c": 14.259}, "sites": [["Pd", "3a", 0, 0, 0], ["Ru", "3b", 0, 0, 0.5], ["F", "18f", -0.0066, 0.3052, 0.579]], "relaxed_in": "r²SCAN", "starting_structure": "a calculated one, made by putting other elements into a structure from the Materials Project or the Crystallography Open Database and relaxing it with the learned potential PET-OMat", "slab": {"atoms": 48, "thickness_A": 22.4, "surface_cell": {"a": 5.04, "b": 5.59, "gamma": 90.2}}}, "values": {"surface_energy_J_per_m2": null, "ionisation_energy_eV": null, "electron_affinity_eV": null}, "ground_state": {"method": "r²SCAN", "program": "dft", "energy_above_hull_meV_per_atom": 0, "magnetic_order": "antiferromagnetic", "kind_of_order_is_decided_in_this_method": false}, "notes_on_the_results": {"notes": ["The slab, or the cell that it's set against, may not have kept the crystal's state of spins and orbitals, since the slab has under a quarter of that cell's gap. So its figures are unreliable, and none is given as a value.", "The remaining notes are on the crystal's structure and ground state.", "The magnetic order is undecided, since the states that were compared may fill their orbitals differently.", "In its magnetic order, a distortion strains the crystal by up to 0.4% and shifts atoms by up to 0.02 Å, which is averaged out in the structure that is given.", "Without a U, the gap in r²SCAN of a compound with moments on an open d shell can be several times too narrow.", "The ground state leaves out spin–orbit coupling, which is strong on Ru, and can change or remove the moments, and with them the order and any gap."], "on_the_method": {"known_error": "None applies, since it gives no value."}}, "run_times": {"this_property": ["The learned potential PET-OMat, first guess at the structure, which DFT may not use (16 atoms): 11 s on 4 vCPUs (Intel Xeon).", "The learned potential PET-OMat, screening and relaxations of candidate slabs, 3 runs (at most 96 atoms): from 61 s (1 face) to 9.3 min (14 faces) on 16 vCPUs (AMD EPYC), summing to 12 min.", "r²SCAN relaxation in a fixed cell, 7 runs (spin-polarised, cell with vacuum): from 64 s (32 atoms, 15 k-points, 6 steps) to 4.1 min (48 atoms, 56 k-points, 4 steps) on 16 vCPUs (AMD EPYC), summing to 15 min.", "r²SCAN single point, 11 runs (spin-polarised): from 14 s (16 atoms, 168 k-points) to 7.7 min (48 atoms, 110 k-points, cell with vacuum) on 16 vCPUs (AMD EPYC), summing to 22 min.", "r²SCAN single point (16 atoms, 990 k-points, spin-polarised): 59 s on 16 vCPUs (AMD EPYC).", "HSE06 single point with band energies (16 atoms, 32 k-points, bands at 1 k-point, spin-polarised): 33 s on 16 vCPUs (AMD EPYC).", "r²SCAN single point with band energies (16 atoms, 32 k-points, bands at 1 k-point, spin-polarised): 17 s on 4 vCPUs (AMD EPYC).", "r²SCAN single point with band energies, 3 runs (spin-polarised): from 12 s (16 atoms, 96 k-points, bands at 1 k-point) to 4.5 min (64 atoms, 24 k-points, bands at 29 k-points, cell with vacuum) on 16 vCPUs (AMD EPYC), summing to 8.4 min.", "HSE06 single point, 3 runs (spin-polarised, cell with vacuum): from 4.9 min (32 atoms, 16 k-points) to 6.5 min (32 atoms, 12 k-points) on 16 vCPUs (AMD EPYC), summing to 16 min.", "Together these used 20 vCPU-hours.", "These runs were for 3 cuts of its faces together."]}}